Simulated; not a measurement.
{"formula": "PrCuSb2", "space_group": "P4/nmm", "property": "surface energy and work function", "of": {"face": "(1 0 0)", "termination": "PrCuSb2, with PrCuSb2 at 2.17 Å beneath it as cut"}, "method": {"name": "r²SCAN on a slab", "program": "our DFT code", "known_error": "In our r²SCAN tests, work functions were 0.2 eV too low on average and up to 0.7 (37 faces of 16 crystals), and five elements' mean surface energies within 21% of measurement; compounds' are untested."}, "notes": ["The surface stress is rough: in our test on one face of a metal, it went from 0.8 to 1.9 N/m with the mesh and the thickness.", "The slab is bare and stoichiometric. A learned potential (PET-OMat) chose its cut and starting positions, from which r²SCAN relaxed it. A reconstruction may have been missed, and no other thickness was tried.", "The values leave out spin–orbit coupling.", "The remaining notes are on the crystal's structure and ground state.", "Pr is calculated as trivalent, with its 4f electrons held in the core, so their moment and levels are left out. Its PAW file is pslibrary's, regenerated with an added f projector that was set by agreement with VASP.", "The ground state's values with spin–orbit coupling are our DFT code's without it, plus the changes that VASP finds in r²SCAN, since our DFT code can't add it with our PAW files that hold 4f electrons in the core."], "values": {"surface_energy_J_per_m2": 0.87, "work_function_eV": 3.92, "tensile_surface_stress_averaged_over_directions_N_per_m": 0.6, "outer_atoms_move_out_from_slab_middle_A": {"Pr": -0.21, "Cu": -0.52, "Sb": {"least": 0.08, "greatest": 0.25}}}, "structure": {"origin_choice": 2, "cell": {"a": 4.337, "c": 10.41}, "sites": [["Pr", "2c", 0.25, 0.25, 0.2525], ["Cu", "2a", 0.75, 0.25, 0], ["Sb", "2b", 0.75, 0.25, 0.5], ["Sb", "2c", 0.25, 0.25, 0.8532]], "relaxed_in": "r²SCAN", "starting_structure": "a calculated one from the Materials Project", "slab": {"atoms": 24, "thickness_A": 13.0, "surface_cell": {"a": 4.34, "b": 10.41, "gamma": 90.0}}}, "ground_state": {"method": "r²SCAN", "program": "our DFT code", "energy_above_hull_meV_per_atom": 0, "magnetic_order_without_4f_moments": "none"}, "notes_on_the_results": {"notes": ["The cut breaks 13.3 Pr–Sb (3.26 to 3.37 Å), 4.4 Cu–Cu (3.07 Å), 4.4 Cu–Sb (2.65 Å), 4.4 Pr–Cu (3.41 Å) and 4.4 Sb–Sb (3.07 Å) bonds per nm², for the two new faces together."]}, "run_times": {"this_property": ["The learned potential PET-OMat, first guess at the structure, which DFT may not use (8 atoms): 11 s on 4 vCPUs (AMD EPYC).", "The learned potential PET-OMat, screening and relaxations of candidate slabs, 3 runs (at most 112 atoms): from 35 s (1 face) to 3.0 min (12 faces) on 16 vCPUs (AMD EPYC), summing to 4.2 min.", "Our DFT code, r²SCAN relaxation in a fixed cell, 4 runs (cell with vacuum): from 24 s (16 atoms, 81 k-points, 5 steps) to 54 s (32 atoms, 45 k-points, 5 steps) on 16 vCPUs (AMD EPYC), summing to 2.9 min.", "Our DFT code, r²SCAN single point, 5 runs: from 23 s (16 atoms, 169 k-points, cell with vacuum) to 58 s (32 atoms, 91 k-points, cell with vacuum) on 16 vCPUs (AMD EPYC), summing to 3.0 min.", "Our DFT code, r²SCAN single point, 3 runs (8 atoms): from 24 s (1,183 k-points) to 71 s (1,105 k-points) on 4 vCPUs (AMD EPYC), summing to 2.5 min.", "Together these used 2.9 vCPU-hours.", "These runs were for 4 cuts of its faces together."]}}